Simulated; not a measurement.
{"formula": "FeNi5As", "space_group": "P4/mmm", "property": "relaxed structure and formation energy", "method": {"name": "r²SCAN", "program": "dft", "known_error": "On magnetic metals in our tests, it missed measured formation enthalpies by 0.08 eV per atom and volumes by 2% on average. Its competing phases and elements may have used any of our builds. Put on one zero, their energies agreed within 0.13 meV per atom in nine of ten, but about one magnetic run in fifty ended in another state."}, "notes": ["A learned potential took the relaxation's first steps, and DFT finished it. No distortion of lower symmetry was looked for, except any that an order of spins or orbitals brings, so the crystal may be unstable against one.", "The hull is built from a list of measured and predicted phases of these elements, in the same method. Most of those were relaxed by a learned potential and then loosely by DFT, which in a few left the potential's cell as it was.", "In our tests the cohesive energies of 22 transition metals missed by 0.4 eV per atom on average, and a compound carries its elements' errors in proportion.", "The states at the Fermi level are averaged over about 0.1 eV.", "A label such as Ni1 counts that element's sites, in the structure's order.", "Our list of phases has no other structure of this formula, so none was compared.", "r²SCAN puts the magnetic metals Cr, Fe and Co too low in energy beside many of their compounds, so one that has been made can seem unstable, most of all where that element is among its competing phases. In our tests, the formation energies of CoSb, Co₂P, Zr₂Co, HfCo₂, FeGe, FeSi and Cr₃Si lay about 0.1 to 0.2 eV per atom above measured ones, but those of Pt's alloys with Cr or Fe (CrPt₃, FePt, FePt₃ and Fe₃Pt) lay about as far below.", "r²SCAN can give a metal moments that are too large, or that the real one lacks, and can choose the wrong order."], "structure": {"cell": {"a": 3.594, "c": 6.433}, "sites": [["Fe", "1a", 0, 0, 0], ["Ni", "1c", 0.5, 0.5, 0], ["Ni", "4i", 0, 0.5, 0.2659], ["As", "1d", 0.5, 0.5, 0.5]], "relaxed_in": "r²SCAN", "before_relaxation": {"source": "a calculated one from the Alexandria database", "space_group": "P4/mmm", "cell": {"a": 3.634, "c": 6.472}, "sites": [["Fe", "1a", 0, 0, 0], ["Ni", "1c", 0.5, 0.5, 0], ["Ni", "4i", 0, 0.5, 0.2669], ["As", "1d", 0.5, 0.5, 0.5]]}}, "values": {"formation_energy_eV_per_atom": -0.139, "energy_above_hull_meV_per_atom": 43, "cohesive_energy_eV_per_atom": 4.54, "band_gap_eV": 0.0, "states_at_fermi_level_per_eV_per_atom": 0.31, "unenhanced_sommerfeld_coefficient_mJ_per_K2_per_mol_of_atoms": 0.73, "density_g_per_cm3": 8.48, "volume_Å3_per_atom": 11.87, "magnetic_order": "antiferromagnetic", "kind_of_order_is_decided_in_this_method": true, "net_moment_μB_per_formula_unit": 0.0, "dimensions_of_bonding": 3, "is_polar": false, "nearest_neighbours_Å": {"Ni–As": 2.34, "Fe–Ni": 2.48, "Ni–Ni": 2.48}, "neighbours": {"Fe": "12 Ni (8 at 2.48 and 4 at 2.54 Å) [cuboctahedron]", "Ni1": "8 Ni at 2.48 Å and 4 Fe at 2.54 Å [cuboctahedron]", "Ni2": "2 As at 2.34 Å, 2 Fe at 2.48 Å and 7 Ni (2 at 2.48, 4 at 2.54 and 1 at 3.01 Å)", "As": "8 Ni at 2.34 Å [AsNi₈ cube]"}, "shortest_distances_of_other_pairs_Å": {"Fe–Fe": 3.59}, "lowest_mixture_of_other_formulas": [{"formula": "FeNi3", "space_group": "Pm-3m", "share_of_atoms": 0.571, "formation_energy_eV_per_atom": -0.13, "structure_is_from": "the Materials Project"}, {"formula": "Ni12As5", "space_group": "I4/m", "share_of_atoms": 0.296, "formation_energy_eV_per_atom": -0.224, "structure_is_by_analogy": true}, {"formula": "Ni11As8", "space_group": "P4_12_12", "share_of_atoms": 0.132, "formation_energy_eV_per_atom": -0.309, "structure_is_from": "the Materials Project"}], "energy_above_that_mixture_meV_per_atom": 43}, "notes_on_the_results": {"notes": ["The formation energy is relative to ferromagnetic bcc Fe, ferromagnetic fcc Ni and black As (not its usual form)."]}, "run_times": {"relaxation_and_ground_state": ["The learned potential PET-OMat, first guess at the structure, which DFT may not use (7 atoms): 8 s on 4 vCPUs (AMD EPYC).", "r²SCAN single point, 8 runs: from 9 s (7 atoms, 100 k-points, spin-polarised) to 25 s (7 atoms, 1,000 k-points, spin-polarised) on 4 vCPUs (AMD EPYC), summing to 2.2 min.", "r²SCAN single point, 3 runs (14 atoms, spin-polarised): from 12 s to 18 s (both of those: 256 k-points, light settings) on 16 vCPUs, summing to 45 s.", "r²SCAN relaxation, 2 runs (spin-polarised): 13 s (14 atoms, 200 k-points, 5 steps) and 14 s (7 atoms, 432 k-points, 7 steps) on 16 vCPUs (AMD EPYC).", "r²SCAN single point with band energies (14 atoms, 512 k-points, bands at 149 k-points, spin-polarised): 27 s on 16 vCPUs (AMD EPYC).", "Together these used 36 vCPU-minutes."]}}